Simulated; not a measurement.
{"formula": "WPt9Al2", "space_group": "P4/mmm", "property": "relaxed structure and formation energy", "method": {"name": "r²SCAN", "program": "our DFT code", "known_error": "On alloys and other crystals with few anions or none in our tests, it missed measured formation enthalpies by 0.05 eV per atom and volumes by 1.5% on average. Its competing phases and elements may have used any of our builds. Put on one zero, their energies agreed within 0.13 meV per atom in nine of ten, but about one magnetic run in fifty ended in another state."}, "notes": ["A learned potential took the relaxation's first steps, and DFT finished it. No distortion of lower symmetry was looked for, except any that an order of spins or orbitals brings, so the crystal may be unstable against one.", "The values with spin–orbit coupling rest on a further run, with no atom moved. All the others leave it out. In our tests on six compounds, our DFT code and VASP differed by 0.01 eV per atom on average in the coupling's effect on the formation energy.", "The hull is built from a list of measured and predicted phases of these elements, in the same method. Most of those were relaxed by a learned potential and then loosely by DFT, which in a few left the potential's cell as it was.", "In our tests the cohesive energies of 22 transition metals missed by 0.4 eV per atom on average, and a compound carries its elements' errors in proportion.", "The states at the Fermi level are averaged over about 0.1 eV.", "A label such as Pt1 counts that element's sites, in the structure's order.", "The formation energy is relative to bcc W, fcc Pt and fcc Al.", "Our list of phases has no other structure of this formula, so none was compared."], "values": {"formation_energy_eV_per_atom": -0.564, "energy_above_hull_meV_per_atom": 28, "cohesive_energy_eV_per_atom": 6.09, "band_gap_eV": 0.0, "states_at_fermi_level_per_eV_per_atom": 0.49, "unenhanced_sommerfeld_coefficient_mJ_per_K2_per_mol_of_atoms": 1.15, "density_g_per_cm3": 18.43, "volume_Å3_per_atom": 14.97, "magnetic_order": "none", "formation_energy_with_spin_orbit_eV_per_atom": -0.54, "band_gap_with_spin_orbit_eV": 0.0, "states_at_fermi_level_with_spin_orbit_per_eV_per_atom": 0.46, "dimensions_of_bonding": 3, "is_polar": false, "nearest_neighbours_Å": {"Pt–Al": 2.69, "Pt–Pt": 2.75, "W–Pt": 2.75}, "neighbours": {"W": "12 Pt (8 at 2.75 and 4 at 2.77 Å) [cuboctahedron]", "Pt1": "8 Pt at 2.75 Å and 4 W at 2.77 Å [cuboctahedron]", "Pt2": "4 Al at 2.69 Å and 8 Pt (4 at 2.77 and 4 at 2.78 Å) [cuboctahedron]", "Pt3": "4 Al at 2.77 Å and 8 Pt at 2.78 Å [cuboctahedron]", "Pt4": "2 W at 2.75 Å, 8 Pt (2 at 2.75, 4 at 2.77 and 2 at 2.78 Å) and 2 Al at 2.87 Å [cuboctahedron]", "Al": "12 Pt (4 at 2.69, 4 at 2.77 and 4 at 2.87 Å) [cuboctahedron]"}, "shortest_distances_of_other_pairs_Å": {"Al–Al": 3.69, "W–W": 3.91}, "lowest_mixture_of_other_formulas": [{"formula": "Pt3Al", "space_group": "P4/mbm", "share_of_atoms": 0.667, "formation_energy_eV_per_atom": -0.736, "structure_is_from": "the Materials Project"}, {"formula": "WPt4", "space_group": "I4/m", "share_of_atoms": 0.208, "formation_energy_eV_per_atom": -0.276, "structure_is_by_analogy": true}, {"formula": "WPt2", "space_group": "Immm", "share_of_atoms": 0.125, "formation_energy_eV_per_atom": -0.348, "structure_is_from": "the Materials Project"}], "energy_above_that_mixture_meV_per_atom": 28}, "structure": {"cell": {"a": 3.912, "c": 11.738}, "sites": [["W", "1a", 0, 0, 0], ["Pt", "1c", 0.5, 0.5, 0], ["Pt", "2e", 0, 0.5, 0.5], ["Pt", "2h", 0.5, 0.5, 0.3323], ["Pt", "4i", 0, 0.5, 0.1641], ["Al", "2g", 0, 0, 0.343]], "relaxed_in": "r²SCAN", "before_relaxation": {"source": "a calculated one, made by putting other elements into a structure from the Materials Project or the Crystallography Open Database and relaxing it with the learned potential PET-OMat", "space_group": "P4/mmm", "cell": {"a": 3.943, "c": 11.799}, "sites": [["W", "1a", 0, 0, 0], ["Pt", "1c", 0.5, 0.5, 0], ["Pt", "2e", 0, 0.5, 0.5], ["Pt", "2h", 0.5, 0.5, 0.3323], ["Pt", "4i", 0, 0.5, 0.164], ["Al", "2g", 0, 0, 0.343]]}}, "notes_on_the_results": {"notes": ["Weak moments appear on a coarse mesh of k-points, but not on the finest."]}, "run_times": {"relaxation_and_ground_state": ["The learned potential PET-MAD, first guess at the structure, which DFT may not use (12 atoms): 15 s on 4 vCPUs (AMD EPYC).", "Our DFT code, r²SCAN single point, 8 runs (12 atoms): from 10 s (50 k-points, spin-polarised) to 28 s (243 k-points, spin-polarised, light settings) on 4 vCPUs (AMD EPYC), summing to 2.3 min.", "Our DFT code, r²SCAN single point, 9 runs (spin-polarised): from 14 s (12 atoms, 486 k-points) to 94 s (24 atoms, 324 k-points) on 16 vCPUs, summing to 5.2 min.", "Our DFT code, r²SCAN relaxation, 2 runs (12 atoms, 196 k-points, spin-polarised, 5 steps): 14 to 15 s each on 16 vCPUs (AMD EPYC).", "Our DFT code, r²SCAN single point, 4 runs (24 atoms, spin-polarised): from 44 s (128 k-points, light settings) to 7.7 min (324 k-points) on 16 vCPUs, summing to 15 min.", "Our DFT code, r²SCAN single point with band energies (12 atoms, 256 k-points, bands at 126 k-points): 16 s on 16 vCPUs (AMD EPYC).", "Our DFT code, r²SCAN single point with density of states (12 atoms, 128 k-points, 1,024-point k-mesh for the density of states): 20 s on 4 vCPUs (AMD EPYC).", "Our DFT code, r²SCAN+SOC single point with density of states (12 atoms, 128 k-points, 1,024-point k-mesh for the density of states): 26 s on 16 vCPUs (AMD EPYC).", "Together these used 5.9 vCPU-hours."]}}